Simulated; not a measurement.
{"formula": "FrMnVF6", "space_group": "Imma", "property": "a calculation that gave no result", "of": {"calculation": "magnetocrystalline anisotropy", "settings": {"functional": "r2SCAN", "self-consistent": false}}, "method": {"name": "magnetocrystalline anisotropy, for the crystal as relaxed in r²SCAN+U (U = 1.7 eV on Mn and 1 eV on V)", "program": "dft"}, "notes": ["The remaining notes are on the crystal's structure and ground state.", "Nearly all the compounds of Fr from which the hull is built are copies of like elements' compounds, so a missing competing phase is likelier than usual.", "In our tests on five chlorides and bromides, the gap in r²SCAN with a U was up to 1.5 eV too narrow. We have tested no fluoride, whose gap may be several eV too narrow.", "r²SCAN+U can choose the wrong magnetic order, or give one to a crystal that really has none."], "structure": {"cell": {"a": 7.533, "b": 7.581, "c": 10.614}, "sites": [["Fr", "4e", 0, 0.25, 0.6277], ["Mn", "4c", 0.25, 0.25, 0.25], ["V", "4a", 0, 0, 0], ["F", "4e", 0, 0.25, 0.3304], ["F", "4e", 0, 0.25, 0.9418], ["F", "16j", 0.1812, 0.0444, 0.1227]], "relaxed_in": "r²SCAN+U (U = 1.7 eV on Mn and 1 eV on V)", "starting_structure": "a guess, made by putting other elements into another crystal's structure, with its cell estimated from like compounds, by learned potentials and a fit to DFT's volumes"}, "ground_state": {"method": "r²SCAN+U", "program": "dft", "energy_above_hull_meV_per_atom": 0, "magnetic_order": "antiferromagnetic"}, "notes_on_the_results": {"notes": ["The anisotropy is not settled, since the spins' response to spin–orbit coupling comes out unstable. An unstable response may be the method's fault, or the calculated collinear order may be no minimum."]}, "run_times": {"this_calculation": ["r²SCAN single point with force-theorem magnetic anisotropy, stopped by an error, 3 runs (18 atoms, 3×3×3 k-mesh, spin-polarised): 38 to 83 s each on 16 vCPUs (Intel Xeon), summing to 2.9 min."]}}